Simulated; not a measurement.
{"formula": "CoRh", "space_group": "P4/mmm", "property": "magnetic moments under pressure", "method": {"name": "r²SCAN, from cells of slightly less and more volume with the shape and atoms relaxed, at 0 K", "program": "dft", "known_error": "In our tests of r²SCAN on three strongly magnetic metals, the net moment's fall with pressure was within 12% of the measured one in two of them, but three times too small in YFe₂, and in 29 crystals whose d ln m/d ln V was 1 or more, another meta-GGA found no magnetic order in half, and typically differed by a factor of two in the rest."}, "notes": ["The remaining notes are on the crystal's structure and ground state.", "r²SCAN puts the magnetic metals Cr, Fe and Co too low in energy beside many of their compounds, so one that has been made can seem unstable, most of all where that element is among its competing phases.", "r²SCAN can give a metal moments that are too large, or that the real one lacks, and can choose the wrong order."], "caution": "The crystal's structure or ground state is in some doubt; see the notes after the results.", "values": {"log_moment_slope_with_log_volume": 0.48, "hydrostatic_bulk_modulus_GPa": 225}, "structure": {"cell": {"a": 2.675, "c": 3.561}, "sites": [["Co", "1a", 0, 0, 0], ["Rh", "1d", 0.5, 0.5, 0.5]], "relaxed_in": "r²SCAN", "starting_structure": "a calculated one from the Alexandria database"}, "ground_state": {"method": "r²SCAN", "program": "dft", "energy_above_hull_meV_per_atom": 48, "magnetic_order": "ferromagnetic"}, "notes_on_the_results": {"notes": ["With 2% less and more volume (steps of 0.02 in ln V), and the shape and atoms relaxed, in the same magnetic order, the pressure changes by +4.71 and −4.28 GPa, which is a bulk modulus of 225 GPa. Each 1% of volume changes a by 0.36% and c by 0.28%.", "The integral of the spin density's size, which is 1.67 μB per atom, changes by −0.99% when squeezed and by +0.94% when stretched, so d ln m/d ln V is 0.48. The net moment changes by −0.027 and +0.025 μB per formula unit.", "The remaining notes are on the crystal's structure and ground state.", "Another structure of this formula, one built by analogy with a form of FeRh, in space group Pm-3m, lies 27 meV per atom below the crystal.", "The ground state leaves out spin–orbit coupling, which is strong on Rh, and can change or remove the moments, and with them the order and any gap."]}, "run_times": {"this_property": ["r²SCAN relaxation in a fixed cell, 7 runs (2 atoms, 8,112 k-points, spin-polarised, 1 step): 7 to 14 s each on 16 vCPUs (Intel Xeon), summing to 79 s."]}}